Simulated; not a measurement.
{"title": "First ligand exchange, on α-cristobalite SiO₂(101) with 4.9 NH₂ per nm²: MgCp₂ binds at N–H and loses Cp as CpH", "sort": "first ligand exchange", "process": "Steps of this sort occur in a precursor's half-cycle of atomic layer deposition. These molecules and this surface are one of many combinations that were calculated for comparison, and need not be a working process.", "equation": "N–H* + MgCp₂ → N–Mg(C₅H₅)* + CpH", "notation": "A star marks what is bound to the surface. Cp is cyclopentadienyl.", "surface": "α-cristobalite SiO₂(101) with 4.9 NH₂ per nm²", "molecules": ["MgCp₂, bis(cyclopentadienyl)magnesium", "CpH, cyclopentadiene"], "series": [{"series": "on several surfaces: MgCp₂ binds at X–H and loses Cp as CpH", "what_changes": "the surface", "here": "α-cristobalite SiO₂(101) with 4.9 NH₂ per nm²"}], "method": {"slab": "The slab was cut from the bulk crystal, with two sheets of tetrahedra. Its lowest layers are held at the bulk's places, and their cut bonds are capped with H. Its top was annealed with the learned potential PET-MAD-S 1.6, and r²SCAN+rVV10 then chose among several forms. The cell has r²SCAN+rVV10's own lattice constants. Its top sheet keeps the crystal's tilts. In r²SCAN+rVV10 another pattern of tilts is lower, by 9 meV for each NH₂. For this record DFT relaxed all but the 40 held atoms of the slab's 120 (Si₃₂N₈H₂₄O₅₆), in a periodic cell of 12.86 by 12.86 Å at 99° (1.63 nm²) that is 25 Å high. Any DFT that went into making the slab beforehand, as for its lattice constants, was done in our DFT code, another plane-wave PAW code.", "dft": "Plane-wave PAW DFT in VASP 6.6.1, with a cutoff of 500 eV, the Γ point alone, Gaussian smearing of 0.01 eV and a dipole correction. Each gas is one molecule in a box, at the same cutoff. The PAW datasets are VASP's C_GW_new, H_GW, Mg, N_GW_new, O_GW_new and Si, whose projectors are applied in real space on slabs. Structures were converged on r²SCAN+rVV10's own forces, to 0.03 eV/Å unless a doubt says otherwise, by our optimiser, in which a learned potential only chooses the next point. Each energy is then a single point from a fresh start, with its total moment held at a whole number. Where a closed shell on a slab had orbitals that polarise easily, or a narrow gap, a start with opposed moments was tried too, and a triplet if that won, if the gap was narrow or, in r²SCAN+rVV10, if one atom had filled and empty levels close together. A molecule with a small gap was tried at other total moments. Other methods began from r²SCAN+rVV10's moments, and on a slab kept an open shell's total. The lowest state is given, and that search can miss a lower one. The values in HSE06-D3(BJ), rev-vdW-DF2 and RPBE are such single points on r²SCAN+rVV10's structures, and not those methods' own minima or saddles. RPBE has no dispersion term, so can put a state that dispersion binds, as it does a large adsorbed molecule, far too high. Short launches in RPBE start each run, seed its spins, and print the charges of r²SCAN+rVV10's orbitals, which they then hold still. Their energies and forces, of which VASP can warn, aren't used.", "search": "Paths were searched with the potential PET-MAD (PET-MAD-S 1.6, learned from r²SCAN without spin), with D3(BJ) added. From 16 choices of reacting atoms it relaxed 219 poses with the bonds half made, tried to climb from 32 of them to saddles, and drove the bonds from 20 other starts, and found 36 paths, repeats included. The choices were of these sorts: at an NH₂ bonded to one Si, with that group's own hydrogen; at an NH₂ bonded to one Si, with the proton of a neighbour, an NH₂ bonded to one Si; at an NH₂ bonded to one Si, with that group's own hydrogen, from a start that also touches an NH₂ bonded to one Si. A second learned potential made 192 further searches for saddles and relaxed 200 poses of the adsorbed gas. 5 of the lowest paths were then tried in DFT. The record gives one that runs downhill from the gas if there is one, and otherwise the lowest, preferring those without side reactions. Each saddle has a negative curvature in DFT, and was followed down on both sides. A lower path, or another reaction altogether, may exist. Any barrier between the gas and the path's start wasn't searched for in DFT.", "clusters": "A value “on a cluster” is the slab's in HSE06-D3(BJ), plus the named method's less HSE06-D3(BJ)'s on C10H20MgN2Si2, which is cut from each structure around the reacting atoms, with H on its 6 cut bonds. A gas is its own cluster. Those runs are PySCF's, all-electron and scalar-relativistic (X2C), with density fitting and no counterpoise correction. The functionals are in x2c-TZVPPall with added diffuse functions, and the VV10 and rVV10 terms are evaluated on densities that were converged without them. Whatever the cluster leaves out, such as most of a molecule's binding by dispersion, stays the hybrid's. As a test of the cut, the change from r²SCAN+rVV10 to HSE06-D3(BJ) in the barrier differs by 0.00 eV between cluster and slab, or 0% of that value. In six other cases, ωB97M-V's values on a cluster lay a mean 0.07 eV (6%) from its values on the whole slab in our DFT code, mostly binding more, and 0.19 eV (25%) for one adsorption.", "zero_point_terms": "They are harmonic, from the vibrations of 20 atoms at and around the reacting bonds, with all the others held. Each is for r²SCAN+rVV10's own states, and needn't suit a method whose value is between others. None is given for a value whose free molecule isn't wholly among those atoms. DFT's are from central differences of 0.03 Å, which soften the turning of an X–H, so that a free H₂'s or HF's reads up to about 200i cm⁻¹. "}, "known_errors": ["This sort of step missed our check against measurements. Against 4 measured apparent activation energies, of silanes with silica's OH and of water with Al–CH₃, with zero-point terms added, r²SCAN+rVV10 was off by 0.27 eV on average (31% of their mean size), and too low in 2. On the same structures the error was 0.26 eV (30%) in HSE06-D3(BJ), 0.28 eV (33%) in rev-vdW-DF2, 0.48 eV (56%) in RPBE. Of 5 differences over 0.3 eV between those cases, r²SCAN+rVV10 had the right sign in 3, and was off by 0.45 eV (55%) on average. One reference was measured in supercritical CO₂, and one is our slope through two measured rates. No barrier of a metal precursor, or on a nitride, was checked. As a rough test of energies, one molecule's ligand exchanges in r²SCAN+rVV10 released this share of a whole cycle's measured heat, which includes the film's condensation: 72% for Al₂O₃. These checks, and any counts of repeated searches, are from calculations in our DFT code, another code. On our DFT code's structures for 81 cases, VASP's barriers and energies differed from that code's by a mean 0.016 eV in r²SCAN+rVV10 (1.4% of their mean size), by 0.009 eV or less in HSE06-D3(BJ) and RPBE (under 1%), and by 0.031 eV in rev-vdW-DF2 (3%). In the 38 quickest of 64 cases that were repeated whole, r²SCAN+rVV10's values differed by a median 0.013 eV (1%). But three of those searches ended with another path or site, and had values up to fourfold, or 1.5 eV, apart.", "In 97 random steps of this kind, searched with one potential, a second search with twice the tries found a path more than 0.1 eV lower, or one with no barrier, in 16, where barriers averaged 0.9 eV. Three slower ones hadn't ended, and neither search can find a mechanism that wasn't among its routes.", "In our DFT code, a finer k-mesh moved barriers and reaction energies by under 0.01 eV on average (under 1%), and by 0.17 eV at most.", "Energies are electronic ones, extrapolated to no smearing, with no zero-point, thermal or entropy terms and no spin–orbit coupling. They hold for this slab and coverage, and the slab's size wasn't varied for this case."], "reacting_bonds": {"site_and_mechanism": "at an NH₂ bonded to one Si, with that group's own hydrogen, from a start that also touches an NH₂ bonded to one Si", "bonds_to_form": ["H120–C122", "Mg121–N112"], "bonds_to_break": ["N112–H120"], "pairs_that_the_search_drew_together": ["Mg121–N99"], "bonds_free_to_break_or_stay": ["Mg121–C122", "Mg121–C123", "Mg121–C124", "Mg121–C125", "Mg121–C126"]}, "outcome": "Two saddles were found on the path.", "values": [{"quantity": "barrier", "definition": "The energy of saddle 2 less that of intermediate 1. It's the path's largest rise from a minimum to a later saddle. In RPBE, another of the path's saddles or minima gives a larger value, which is the one given.", "eV": {"r²SCAN+rVV10": 0.86, "HSE06-D3(BJ)": 0.94, "rev-vdW-DF2": 0.78, "RPBE": 0.86, "ωB97M-V on a cluster": 1.01}, "agreement": "The slab's 3 methods with dispersion span 0.16 eV, or 19% of r²SCAN+rVV10's value.", "zero_point_term_to_add_eV": {"r²SCAN+rVV10": -0.12}}, {"quantity": "saddle's energy from the gas", "definition": "The energy of saddle 2 less that of the reactants apart. It's negative where the saddle lies below the gas's level.", "eV": {"r²SCAN+rVV10": -0.12, "HSE06-D3(BJ)": -0.19, "rev-vdW-DF2": -0.14, "RPBE": 1.22, "ωB97M-V on a cluster": -0.03}, "agreement": "The slab's 3 methods with dispersion agree on the sign, and span 0.07 eV, or 58% of r²SCAN+rVV10's value. RPBE, without dispersion, has the opposite sign to r²SCAN+rVV10."}, {"quantity": "reverse barrier, out of an earlier well", "definition": "The energy of saddle 1 less that of intermediate 1. It's the largest such rise on the way back from the path's end. In RPBE and ωB97M-V on a cluster, another of the path's saddles or minima gives a larger value, which is the one given. Intermediate 1 comes before the step's own change is complete, and from the path's end back to it the largest rise is only 0.30 eV in r²SCAN+rVV10.", "eV": {"r²SCAN+rVV10": 0.39, "HSE06-D3(BJ)": 0.45, "rev-vdW-DF2": 0.42, "RPBE": 0.43, "ωB97M-V on a cluster": 0.56}, "agreement": "The slab's 3 methods with dispersion span 0.06 eV, or 15% of r²SCAN+rVV10's value.", "zero_point_term_to_add_eV": {"r²SCAN+rVV10": -0.03}}, {"quantity": "largest rise", "definition": "Each method's own largest rise from one state to a later one, between the reactants and the products, among the states that it calculated. In r²SCAN+rVV10 it's from intermediate 1 to saddle 2.", "eV": {"r²SCAN+rVV10": 0.86, "HSE06-D3(BJ)": 0.94, "rev-vdW-DF2": 0.78, "RPBE": 1.22, "ωB97M-V on a cluster": 1.01}, "agreement": "The slab's 3 methods with dispersion span 0.16 eV, or 19% of r²SCAN+rVV10's value.", "zero_point_term_to_add_eV": {"r²SCAN+rVV10": -0.12}}, {"quantity": "adsorption energy", "definition": "The energy of intermediate 1 less that of the reactants apart. It's negative where the gas binds, before it reacts. In that state a ligand has slipped on its centre (Mg121–C122, Mg121–C123, Mg121–C126, Mg121–C133, Mg121–C134 and Mg121–C135 parted). Only places near the reacting sites were searched.", "eV": {"r²SCAN+rVV10": -0.98, "HSE06-D3(BJ)": -1.13, "rev-vdW-DF2": -0.92, "RPBE": 0.48, "ωB97M-V on a cluster": -1.04}, "agreement": "The slab's 3 methods with dispersion agree on the sign, and span 0.21 eV, or 21% of r²SCAN+rVV10's value. RPBE, without dispersion, has the opposite sign to r²SCAN+rVV10."}, {"quantity": "reaction energy", "definition": "The energy of the products apart less that of the reactants apart. It's negative where the step releases energy. The surface after was relaxed from this path's end, and may not be in its lowest form.", "eV": {"r²SCAN+rVV10": -0.17, "HSE06-D3(BJ)": -0.27, "rev-vdW-DF2": -0.23, "RPBE": 0.17, "ωB97M-V on a cluster": -0.31}, "agreement": "The slab's 3 methods with dispersion agree on the sign, and span 0.10 eV, or 59% of r²SCAN+rVV10's value. RPBE, without dispersion, has the opposite sign to r²SCAN+rVV10."}, {"quantity": "reaction energy before anything leaves", "definition": "The energy of the path's end less that of the reactants apart.", "eV": {"r²SCAN+rVV10": -0.42, "HSE06-D3(BJ)": -0.56, "rev-vdW-DF2": -0.46, "RPBE": 0.79, "ωB97M-V on a cluster": -0.59}, "agreement": "The slab's 3 methods with dispersion agree on the sign, and span 0.14 eV, or 33% of r²SCAN+rVV10's value. RPBE, without dispersion, has the opposite sign to r²SCAN+rVV10."}, {"quantity": "desorption energy of what leaves", "definition": "The energy of the products apart less that of the path's end. It includes the surface's relaxation afterwards, and no barrier to it was searched for.", "eV": {"r²SCAN+rVV10": 0.24, "HSE06-D3(BJ)": 0.3, "rev-vdW-DF2": 0.22, "RPBE": -0.62, "ωB97M-V on a cluster": 0.27}, "agreement": "The slab's 3 methods with dispersion agree on the sign, and span 0.08 eV, or 33% of r²SCAN+rVV10's value. RPBE, without dispersion, has the opposite sign to r²SCAN+rVV10.", "zero_point_term_to_add_eV": {"r²SCAN+rVV10": -0.02}}], "rate_constants": {"about": "log₁₀ of rates in s⁻¹ over one saddle at one site, by harmonic transition-state theory. Each takes its method's energies, and r²SCAN+rVV10's quantum vibrations of the atoms that the zero-point terms cover, with those under 50 cm⁻¹ raised to that. The spread is that of the methods with dispersion. It isn't the whole error, since tunnelling, other paths, anharmonic motion and the other atoms' entropy are left out. None is given where a barrier is too low for the theory, or from a molecule that the method binds by under 3kT. They haven't been checked against measurements, and aren't rates of growth or etching.", "tables": [{"of": "From intermediate 1 over saddle 2. The molecule can desorb instead, so this doesn't rank gases by how readily they react. In RPBE another saddle or minimum gives a larger rise, so there the step is probably slower.", "rates": [{"celsius": 100, "log10_per_second": {"r²SCAN+rVV10": 2.6, "HSE06-D3(BJ)": 1.6, "rev-vdW-DF2": 3.7, "RPBE": null, "ωB97M-V on a cluster": 0.6}, "spread_in_decades": 3.1}, {"celsius": 200, "log10_per_second": {"r²SCAN+rVV10": 4.8, "HSE06-D3(BJ)": 4.0, "rev-vdW-DF2": 5.6, "RPBE": null, "ωB97M-V on a cluster": 3.2}, "spread_in_decades": 2.4}, {"celsius": 300, "log10_per_second": {"r²SCAN+rVV10": 6.2, "HSE06-D3(BJ)": 5.5, "rev-vdW-DF2": 6.9, "RPBE": null, "ωB97M-V on a cluster": 4.9}, "spread_in_decades": 2.0}, {"celsius": 400, "log10_per_second": {"r²SCAN+rVV10": 7.2, "HSE06-D3(BJ)": 6.6, "rev-vdW-DF2": 7.8, "RPBE": null, "ωB97M-V on a cluster": 6.1}, "spread_in_decades": 1.7}]}, {"of": "Backwards from intermediate 1 over saddle 1. In RPBE and ωB97M-V on a cluster another saddle or minimum gives a larger rise, so there the step is probably slower.", "rates": [{"celsius": 100, "log10_per_second": {"r²SCAN+rVV10": 7.9, "HSE06-D3(BJ)": 7.0, "rev-vdW-DF2": 7.4, "RPBE": null, "ωB97M-V on a cluster": 7.9}, "spread_in_decades": 0.9}, {"celsius": 200, "log10_per_second": {"r²SCAN+rVV10": 9.0, "HSE06-D3(BJ)": 8.3, "rev-vdW-DF2": 8.6, "RPBE": null, "ωB97M-V on a cluster": 9.0}, "spread_in_decades": 0.7}, {"celsius": 300, "log10_per_second": {"r²SCAN+rVV10": 9.8, "HSE06-D3(BJ)": 9.2, "rev-vdW-DF2": 9.4, "RPBE": null, "ωB97M-V on a cluster": 9.8}, "spread_in_decades": 0.6}, {"celsius": 400, "log10_per_second": {"r²SCAN+rVV10": 10.3, "HSE06-D3(BJ)": 9.8, "rev-vdW-DF2": 10.0, "RPBE": null, "ωB97M-V on a cluster": 10.3}, "spread_in_decades": 0.5}]}]}, "notes": ["A separate search over sites and conformers found no product of this equation alone that lies more than 0.05 eV below this path's.", "HSE06-D3(BJ)'s exact exchange is on VASP's coarser grid (PRECFOCK = Fast). "], "states": {"about": "All of these are r²SCAN+rVV10's, unless a key names another method. An atom's number is its place in the cell, and a bonded neighbour is any atom within about 1.3 times the sum of the covalent radii, which at a saddle can be a mere contact. Energies count from the surface before the step, with any arriving gas far away. An imaginary wavenumber is from DFT's curvature along a direction that the optimiser's model gave, so its size is roughly a lower limit. Stiff vibrations are the harmonic ones above 1300 cm⁻¹, of the atoms around the reacting bonds alone. A slab's gap and edges are those of the whole thin slab at its k-points, surface states and underside included, so they aren't the material's own. Where a molecule has no bound empty level, its LUMO is a state of its box. The dipole is the whole cell's, and is positive where its positive end is on top. Bader's charges are from VASP's smooth valence density, in basins that critic2 found, and in tests lay up to 0.23 e from those of our DFT code (about 6% of Si's, and 10% of H's). Bader's charges are left out where their basins were doubtful, and on a slab with covalent bonds between like atoms, where their signs can mislead. Hirshfeld's are on another scale, and are usually several times smaller. ", "in_order": [{"state": "the surface before the step", "is": "a minimum", "lengths_Å": {"N112–H120": 1.01}, "stiff_vibrations_per_cm": [1560, 1594, 3431, 3467, 3577, 3614], "bonded_neighbours_Å": {"N99": "H107 1.01, H103 1.02, Si75 1.71", "N112": "H120 1.01, H116 1.02, Si84 1.71", "H120": "N112 1.01"}, "bader_charges_e": {"N99": -1.69, "N112": -1.69, "H120": 0.45}, "hirshfeld_charges_e": {"N99": -0.3, "N112": -0.3, "H120": 0.11}, "gap_eV": {"r²SCAN+rVV10": 5.43, "HSE06-D3(BJ)": 6.05}, "band_edges_from_the_vacuum_eV": {"r²SCAN+rVV10": {"highest_filled": -5.93, "lowest_empty": -0.5}, "HSE06-D3(BJ)": {"highest_filled": -6.7, "lowest_empty": -0.64}}, "dipole_e_Å": 1.29}, {"state": "the arriving gas", "is": "a molecule of MgC₁₀H₁₀", "lengths_Å": {"Mg121–C122": 2.32, "Mg121–C123": 2.32, "Mg121–C124": 2.32, "Mg121–C125": 2.32, "Mg121–C126": 2.32}, "bonded_neighbours_Å": {"Mg121": "10 C at 2.32 to 2.32", "C122": "H127 1.08, C123 1.42, C126 1.42, Mg121 2.32", "C123": "H128 1.08, C124 1.42, C122 1.42, Mg121 2.32", "C124": "H129 1.08, C123 1.42, C125 1.42, Mg121 2.32", "C125": "H130 1.08, C124 1.42, C126 1.42, Mg121 2.32", "C126": "H131 1.08, C122 1.42, C125 1.42, Mg121 2.32"}, "hirshfeld_charges_e": {"Mg121": 0.47, "C122": -0.1, "C123": -0.1, "C124": -0.1, "C125": -0.1, "C126": -0.1}, "homo_lumo_gap_eV": {"r²SCAN+rVV10": 5.28, "HSE06-D3(BJ)": 5.42}}, {"state": "the adsorbed complex", "is": "a minimum off the path, the lowest that was found with the gas whole, which may lie at another site", "energy_eV": -0.92, "lengths_Å": {"Mg121–C122": 2.5, "Mg121–C123": 2.44, "Mg121–C124": 2.38, "Mg121–C125": 2.37, "Mg121–C126": 2.47, "Mg121–N112": 2.24, "Mg121–Si84": 3.42}, "bonded_neighbours_Å": {"Si84": "O88 1.61, O79 1.61, O60 1.62, N112 1.75", "N112": "H120 1.02, H116 1.02, Si84 1.75, Mg121 2.24", "Mg121": "N112 2.24, 10 C at 2.37 to 2.50", "C122": "H127 1.08, C126 1.41, C123 1.42, Mg121 2.50", "C123": "H128 1.08, C124 1.41, C122 1.42, Mg121 2.44", "C124": "H129 1.08, C123 1.41, C125 1.42, Mg121 2.38", "C125": "H130 1.08, C124 1.42, C126 1.42, Mg121 2.37", "C126": "H131 1.08, C122 1.41, C125 1.42, Mg121 2.47"}, "hirshfeld_charges_e": {"Si84": 0.57, "N112": -0.26, "Mg121": 0.46, "C122": -0.11, "C123": -0.1, "C124": -0.1, "C125": -0.11, "C126": -0.1}, "gap_eV": {"r²SCAN+rVV10": 3.79, "HSE06-D3(BJ)": 4.22}, "dipole_e_Å": 0.46}, {"state": "the path's start", "is": "a minimum", "energy_eV": -0.82, "lengths_Å": {"H120–C122": 3.9, "Mg121–N112": 2.21, "N112–H120": 1.02, "Mg121–N99": 4.21, "Mg121–C122": 2.37, "Mg121–C123": 2.46, "Mg121–C124": 2.54, "Mg121–C125": 2.48, "Mg121–C126": 2.39}}, {"state": "saddle 1", "is": "a saddle", "energy_eV": -0.6, "lengths_Å": {"H120–C122": 2.67, "Mg121–N112": 2.15, "N112–H120": 1.02, "Mg121–N99": 3.18, "Mg121–C122": 3.3, "Mg121–C123": 3.01, "Mg121–C124": 2.38, "Mg121–C125": 2.29, "Mg121–C126": 2.93}, "angles_deg": {"N112–H120–C122": 110, "Mg121–C122–H120": 47, "H120–N112–Mg121": 96, "C122–Mg121–N112": 68, "C123–Mg121–N112": 81, "C124–Mg121–N112": 108, "C125–Mg121–N112": 107, "C126–Mg121–N112": 78}, "bonded_neighbours_Å": {"N99": "H107 1.01, H103 1.02, Si75 1.70", "N112": "H120 1.02, H116 1.03, Si84 1.75, Mg121 2.15", "H120": "N112 1.02", "Mg121": "N112 2.15, C125 2.29, C135 2.36, C124 2.38, C136 2.40, C134 2.41, C132 2.48, C133 2.48", "C122": "H127 1.08, C126 1.40, C123 1.41", "C123": "H128 1.08, C124 1.40, C122 1.41", "C124": "H129 1.08, C123 1.40, C125 1.43, Mg121 2.38", "C125": "H130 1.09, C126 1.42, C124 1.43, Mg121 2.29", "C126": "H131 1.08, C122 1.40, C125 1.42"}, "hirshfeld_charges_e": {"N99": -0.29, "N112": -0.26, "H120": 0.11, "Mg121": 0.47, "C122": -0.11, "C123": -0.1, "C124": -0.11, "C125": -0.13, "C126": -0.1}, "gap_eV": {"r²SCAN+rVV10": 3.6, "HSE06-D3(BJ)": 4.0}, "dipole_e_Å": 0.33}, {"state": "intermediate 1", "is": "a minimum", "energy_eV": -0.98, "lengths_Å": {"H120–C122": 2.3, "Mg121–N112": 2.13, "N112–H120": 1.03, "Mg121–N99": 2.15, "Mg121–C122": 3.55, "Mg121–C123": 3.34, "Mg121–C124": 2.58, "Mg121–C125": 2.28, "Mg121–C126": 2.99}, "bonded_neighbours_Å": {"N99": "H103 1.03, H107 1.04, Si75 1.74, Mg121 2.15", "N112": "H116 1.03, H120 1.03, Si84 1.74, Mg121 2.13", "H120": "N112 1.03", "Mg121": "N112 2.13, N99 2.15, C125 2.28, C136 2.29, C132 2.50, C124 2.58", "C122": "H127 1.08, C126 1.40, C123 1.41", "C123": "H128 1.08, C124 1.40, C122 1.41", "C124": "H129 1.08, C123 1.40, C125 1.43, Mg121 2.58", "C125": "H130 1.09, C126 1.43, C124 1.43, Mg121 2.28", "C126": "H131 1.08, C122 1.40, C125 1.43"}, "hirshfeld_charges_e": {"N99": -0.27, "N112": -0.27, "H120": 0.09, "Mg121": 0.46, "C122": -0.1, "C123": -0.1, "C124": -0.1, "C125": -0.13, "C126": -0.1}, "gap_eV": {"r²SCAN+rVV10": 3.56, "HSE06-D3(BJ)": 4.02}, "dipole_e_Å": 0.06, "other_bonds_since_the_reactants": "Mg121–C133, Mg121–C134 and Mg121–C135 parted"}, {"state": "saddle 2", "is": "a saddle", "energy_eV": -0.12, "lengths_Å": {"H120–C122": 1.26, "Mg121–N112": 2.04, "N112–H120": 1.56, "Mg121–N99": 2.13, "Mg121–C122": 3.37, "Mg121–C123": 3.36, "Mg121–C124": 2.81, "Mg121–C125": 2.49, "Mg121–C126": 2.96}, "angles_deg": {"N112–H120–C122": 166, "Mg121–C122–H120": 45, "H120–N112–Mg121": 93, "C122–Mg121–N112": 56, "C123–Mg121–N112": 69, "C124–Mg121–N112": 93, "C125–Mg121–N112": 99, "C126–Mg121–N112": 74}, "imaginary_wavenumber_per_cm": 538, "bonded_neighbours_Å": {"N99": "H103 1.03, H107 1.03, Si75 1.75, Mg121 2.13", "N112": "H116 1.02, Si84 1.70, Mg121 2.04", "H120": "C122 1.26", "Mg121": "N112 2.04, N99 2.13, C136 2.26, C125 2.49, C132 2.58", "C122": "H127 1.09, H120 1.26, C126 1.45, C123 1.45", "C123": "H128 1.08, C124 1.37, C122 1.45", "C124": "H129 1.08, C123 1.37, C125 1.45", "C125": "H130 1.09, C126 1.38, C124 1.45, Mg121 2.49", "C126": "H131 1.08, C125 1.38, C122 1.45"}, "hirshfeld_charges_e": {"N99": -0.27, "N112": -0.36, "H120": 0.05, "Mg121": 0.47, "C122": -0.09, "C123": -0.05, "C124": -0.07, "C125": -0.09, "C126": -0.04}, "gap_eV": {"r²SCAN+rVV10": 3.66, "HSE06-D3(BJ)": 4.25}, "dipole_e_Å": 0.55, "other_bonds_since_the_reactants": "Mg121–C133, Mg121–C134 and Mg121–C135 parted"}, {"state": "the path's end", "is": "a minimum", "energy_eV": -0.42, "lengths_Å": {"H120–C122": 1.1, "Mg121–N112": 1.97, "N112–H120": 2.8, "Mg121–N99": 2.12, "Mg121–C122": 3.88, "Mg121–C123": 3.83, "Mg121–C124": 3.25, "Mg121–C125": 2.79, "Mg121–C126": 3.2}, "bonded_neighbours_Å": {"N99": "H107 1.03, H103 1.03, Si75 1.76, Mg121 2.12", "N112": "H116 1.01, Si84 1.67, Mg121 1.97", "H120": "C122 1.10", "Mg121": "N112 1.97, N99 2.12, C136 2.24, C132 2.59, C135 2.62", "C122": "H120 1.10, H127 1.10, C126 1.49, C123 1.49", "C123": "H128 1.08, C124 1.35, C122 1.49", "C124": "H129 1.08, C123 1.35, C125 1.47", "C125": "H130 1.09, C126 1.35, C124 1.47", "C126": "H131 1.08, C125 1.35, C122 1.49"}, "hirshfeld_charges_e": {"N99": -0.26, "N112": -0.43, "H120": 0.05, "Mg121": 0.48, "C122": -0.07, "C123": -0.04, "C124": -0.05, "C125": -0.06, "C126": -0.02}, "gap_eV": {"r²SCAN+rVV10": 3.17, "HSE06-D3(BJ)": 3.97}, "dipole_e_Å": 0.83, "other_bonds_since_the_reactants": "Mg121–C133 and Mg121–C134 parted"}, {"state": "the surface after the step", "is": "a minimum", "lengths_Å": {"Mg121–N112": 1.98, "Mg121–N99": 2.15}, "stiff_vibrations_per_cm": [1597, 3061, 3254, 3473, 3522], "bonded_neighbours_Å": {"N99": "H107 1.02, H103 1.03, Si75 1.76, Mg121 2.15", "N112": "H116 1.01, Si84 1.67, Mg121 1.98", "Mg121": "N112 1.98, N99 2.15, C136 2.35, C132 2.36, C135 2.39, C133 2.40, C134 2.43"}, "hirshfeld_charges_e": {"N99": -0.26, "N112": -0.44, "Mg121": 0.47}, "gap_eV": {"r²SCAN+rVV10": 4.43, "HSE06-D3(BJ)": 4.85}, "band_edges_from_the_vacuum_eV": {"r²SCAN+rVV10": {"highest_filled": -5.39, "lowest_empty": -0.97}, "HSE06-D3(BJ)": {"highest_filled": -5.9, "lowest_empty": -1.05}}, "dipole_e_Å": 0.79}, {"state": "the leaving gas", "is": "a molecule of C₅H₆", "lengths_Å": {"H120–C122": 1.1}, "bonded_neighbours_Å": {"H120": "C122 1.10", "C122": "H127 1.10, H120 1.10, C123 1.49, C126 1.50", "C123": "H128 1.08, C124 1.35, C122 1.49", "C124": "H129 1.08, C123 1.35, C125 1.46", "C125": "H130 1.08, C126 1.35, C124 1.46", "C126": "H131 1.08, C125 1.35, C122 1.50"}, "hirshfeld_charges_e": {"H120": 0.06, "C122": -0.07, "C123": -0.05, "C124": -0.06, "C125": -0.06, "C126": -0.05}, "homo_lumo_gap_eV": {"r²SCAN+rVV10": 4.14, "HSE06-D3(BJ)": 4.99}}]}, "structures": {"about": "Positions in Å of the reacting groups and the atoms that hold them, with the vacuum along +z. The slab is periodic in its plane, so two bonded atoms may be printed a cell apart. The minima and saddles are r²SCAN+rVV10's.", "the path's start": "Si75 8.73 4.26 12.37; Si84 12.54 5.90 12.75; N99 8.97 4.95 13.91; H103 8.73 5.93 14.05; H107 8.74 4.41 14.73; N112 12.16 5.28 14.34; H116 11.16 5.03 14.31; H120 12.63 4.39 14.52; Mg121 12.16 6.35 16.27; C122 13.81 7.94 15.65; C123 13.79 8.01 17.06; C124 12.55 8.55 17.47; C125 11.79 8.80 16.31; C126 12.56 8.43 15.17; H127 14.62 7.58 15.03; H128 14.60 7.71 17.72; H129 12.24 8.71 18.49; H130 10.81 9.27 16.29; H131 12.25 8.53 14.14; C132 12.23 5.10 18.27; C133 10.98 5.76 18.19; C134 10.20 5.09 17.21; C135 10.95 4.01 16.72; C136 12.21 4.02 17.35; H137 13.04 5.35 18.95; H138 10.66 6.60 18.79; H139 9.19 5.36 16.93; H140 10.64 3.32 15.94; H141 13.01 3.31 17.19", "saddle 1": "Si75 8.71 4.27 12.37; Si84 12.57 5.81 12.78; N99 8.89 5.03 13.88; H103 8.64 6.02 13.95; H107 8.55 4.55 14.70; N112 12.51 5.05 14.36; H116 12.53 4.03 14.24; H120 13.36 5.32 14.85; Mg121 11.21 5.29 16.05; C122 13.21 7.87 15.65; C123 13.37 7.20 16.88; C124 12.10 7.01 17.44; C125 11.13 7.53 16.52; C126 11.84 8.07 15.42; H127 14.01 8.12 14.96; H128 14.31 6.91 17.33; H129 11.89 6.63 18.43; H130 10.08 7.68 16.77; H131 11.42 8.54 14.54; C132 11.46 3.79 18.01; C133 10.15 4.29 18.06; C134 9.46 3.86 16.90; C135 10.36 3.08 16.13; C136 11.60 3.04 16.82; H137 12.24 3.96 18.74; H138 9.73 4.91 18.85; H139 8.42 4.04 16.70; H140 10.14 2.61 15.18; H141 12.50 2.53 16.50", "saddle 2": "Si75 8.72 4.27 12.35; Si84 12.55 5.85 12.81; N99 8.85 5.06 13.90; H103 8.59 6.05 13.86; H107 8.20 4.61 14.57; N112 12.30 5.16 14.34; H116 13.06 4.53 14.60; H120 12.70 6.39 15.22; Mg121 10.49 4.96 15.26; C122 12.74 7.35 16.04; C123 12.69 6.55 17.25; C124 11.38 6.31 17.56; C125 10.55 7.04 16.63; C126 11.37 7.74 15.77; H127 13.60 7.94 15.74; H128 13.55 6.11 17.74; H129 11.02 5.69 18.37; H130 9.46 7.09 16.67; H131 11.07 8.35 14.92; C132 8.96 3.98 17.09; C133 7.78 3.58 16.45; C134 8.10 2.54 15.54; C135 9.48 2.30 15.62; C136 10.04 3.19 16.58; H137 9.03 4.69 17.91; H138 6.80 4.00 16.63; H139 7.41 2.06 14.87; H140 10.02 1.56 15.05; H141 11.03 3.11 17.03", "the path's end": "Si75 8.69 4.29 12.32; Si84 12.54 5.82 12.82; N99 8.84 5.07 13.89; H103 8.66 6.09 13.85; H107 8.16 4.67 14.55; N112 12.28 5.00 14.25; H116 13.13 4.80 14.78; H120 13.47 7.31 15.28; Mg121 10.52 4.74 15.12; C122 12.85 7.69 16.10; C123 12.86 6.83 17.32; C124 11.60 6.49 17.64; C125 10.68 7.07 16.65; C126 11.41 7.75 15.73; H127 13.23 8.70 16.33; H128 13.76 6.56 17.87; H129 11.29 5.89 18.49; H130 9.60 6.97 16.68; H131 11.05 8.28 14.86; C132 9.21 4.02 17.23; C133 8.01 3.67 16.60; C134 8.27 2.64 15.68; C135 9.65 2.35 15.72; C136 10.25 3.19 16.71; H137 9.32 4.72 18.05; H138 7.04 4.11 16.80; H139 7.56 2.17 15.01; H140 10.15 1.59 15.14; H141 11.25 3.10 17.10"}, "run_times": ["search for the step's paths with the learned potential PET-MAD and D3(BJ) (141 atoms): 8,984 s on 16 vCPUs (AMD EPYC).", "first guesses at the step's saddles with the learned potential PET-MAD and D3(BJ) (141 atoms): 523 s on 16 vCPUs (AMD EPYC).", "searches for saddles and their ends with a learned potential, and not DFT, 3 runs (141 atoms): 17 to 439 s each on one shared H100.", "relaxations with a learned potential, and not DFT, 2 runs (130 to 141 atoms): 20 to 65 s each on one shared H100.", "checks of the proposed structures with the learned potential PET-MAD and D3(BJ), 2 runs (141 atoms): 52 to 491 s each on 8 vCPUs (AMD EPYC, Intel Xeon).", "search for the lowest product with the learned potential PET-MAD and D3(BJ) (141 atoms): 641 s on 16 vCPUs (AMD EPYC).", "single points of a molecule or a capped cluster in HSE06-D3(BJ), ωB97M-V, r²SCAN+rVV10, in a triple-zeta basis, in PySCF, 3 runs (11 to 24 atoms): 49 to 194 s each on 8 vCPUs (AMD EPYC, Intel Xeon).", "single points of a molecule or a capped cluster in HSE06-D3(BJ), ωB97M-V, r²SCAN+rVV10, in a triple-zeta basis, in PySCF, 6 runs (21 to 35 atoms): 208 to 378 s each on 16 vCPUs (AMD EPYC, Intel Xeon)."]}